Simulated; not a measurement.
{"material": "amorphous SiO₂/largely crystalline HfO₂ with an oxide layer of 75% Ta and 25% In", "family": "dipole layers between amorphous silica and largely crystalline hafnia", "design": {"dopant": "In", "codopant": "Ta", "share": 75}, "added_cations_1e14_per_cm2": {"In": 1.81, "Ta": 5.44}, "method": "Learned potentials made this structure. NEP89 quenched the two films, and PET-MAD relaxed them, and then, with every mass set to 25 u, melted the middle of the stack at 5000 K, held it at 3200 K for 4.5 ps, cooled it to 1400 K in 9 ps and then to 100 K, and relaxed it. r²SCAN at 500 eV (PAW, Γ point, dipole correction) then relaxed it for up to 12 steps, towards 0.12 eV/Å. Atoms tagged 0 stayed where the potentials put them, and those tagged 2 moved as one body. The undoped stacks' and crystalline oxides' values were calculated beforehand in the DFT code, with the same PAW files. A threshold shift is the vacuum step of a blank, which is the same stack with a layer of HfO₂, less this stack's.", "check_against_measurements": "This method missed its check: for six elements, differences between mean shifts were 0.32 V off, where 0.25 was allowed and predicting no change gives 0.44. That supports a large change's direction, and not its size. The other quantities are unchecked. No measured shift was compared for In.", "limits": "There is no silicon channel, gate metal or fixed charge, and the layer was put at the interface by hand. The potentials have no explicit long-range electrostatics. PET-MAD's energies favour large dipoles more than r²SCAN's do, so it probably exaggerates differences between layers. The slab's free faces can set its gap. The melt's height is fixed by an assumed volume for each oxide, which the added thickness mostly repeats.", "note": "This is one small glass. Its step scatters from glass to glass by 0.6 to 1.2 V, depending on the layer, so only the mean of many is a prediction. A state's shares are as the DFT code divides it among the atoms, and another division would give other shares.", "zero_of_the_shifts": "The blank only adds HfO₂ to HfO₂, which should shift nothing, yet its vacuum step lies 0.26 ± 0.05 V from that of the stack with no layer, for an unknown cause. So the zero of these shifts is unsure by about that much, and those from the blank were mostly more negative than the measured ones. This layer's mean shift is negative from the blank and positive from the stack with no layer, so the calculation doesn't show which way it moves a threshold.", "threshold_shift_of_all_cells_V": {"mean": -0.148, "standard_error": 0.063, "cells": 125, "mean_from_the_stack_with_no_layer": 0.108}, "r2SCAN": {"vacuum_step_hafnia_less_silica_eV": -1.631, "slab_gap_eV": 3.362, "highest_filled_state_shares": {"O": 0.95, "Si": 0.04, "Hf": 0.0, "Ta": 0.0, "In": 0.01}, "lowest_empty_state_shares": {"O": 0.34, "Si": 0.02, "Hf": 0.0, "Ta": 0.62, "In": 0.02}, "threshold_shift_V": 0.214, "largest_force_left_eV_per_angstrom": 0.09, "dopants": {"In": {"effective_coordination_number": 4.27, "oxygen_bond_angstrom": 2.095, "share_of_its_oxygens_on_Si": 0.33, "share_of_its_oxygens_on_Hf": 0.11}, "Ta": {"effective_coordination_number": 4.77, "oxygen_bond_angstrom": 1.926, "share_of_its_oxygens_on_Si": 0.29, "share_of_its_oxygens_on_Hf": 0.38}}, "Si_O_Si_bridges": 44, "oxygens_on_one_Si": 9, "O_O_bonds": 0}, "structure_from_the_learned_potentials": {"cell_angstrom": [10.5, 10.5, 30.0], "elements": "O O O O O O Si O O O O O Si Si O O Si O O Si O O Si Si O O O Si O Si Si O O O O O Si O O O Si O O Si Si Si O Si Si Si Si Si O O Si Si O O O O O Si O O Si O O O O O O O Hf O Hf Hf O Hf Hf Hf O Hf O O O O O O O Hf Hf O Hf Hf O O O O Hf O O O Hf O O O O Hf O O O O O Hf O O O Hf Hf Hf O Hf O O O Hf Hf O O O O O O O O O O Hf Hf O O O Hf O Ta O O Ta O Ta O O O O O O Ta Ta O O Ta O O O In O O O O In", "tags": "11011101000011110100001111110101011001101010001011111001111110011000000121112121222212212121211121221121211211122111211112222122112212222121112211111111111111111111111111", "positions_angstrom": [[7.295, 3.632, 11.628], [3.025, 9.504, 13.635], [5.738, 10.232, 6.458], [4.028, 3.412, 12.244], [1.44, 4.047, 11.599], [4.642, 1.444, 10.612], [6.43, 6.566, 7.687], [0.322, 6.332, 11.921], [1.25, 0.537, 7.572], [0.655, 1.933, 5.451], [3.642, 8.702, 6.897], [6.142, 5.999, 9.208], [4.33, 1.81, 12.168], [4.723, 6.234, 10.007], [10.062, 1.292, 9.23], [5.689, 7.403, 13.884], [0.728, 7.141, 8.088], [2.264, 1.923, 9.562], [9.621, 7.134, 5.541], [8.644, 1.46, 8.426], [10.139, 5.967, 7.845], [3.02, 0.403, 5.779], [3.024, 4.486, 11.623], [9.686, 1.068, 12.834], [6.817, 8.663, 11.81], [9.455, 2.139, 11.655], [9.376, 8.355, 11.354], [0.001, 4.8, 11.704], [0.461, 9.756, 5.346], [6.199, 7.272, 12.356], [0.999, 1.764, 8.608], [4.417, 4.482, 15.298], [2.16, 6.698, 7.435], [0.843, 7.463, 9.675], [5.483, 1.376, 13.183], [4.944, 6.432, 6.972], [1.363, 0.512, 5.955], [7.851, 2.477, 9.405], [8.519, 10.476, 12.649], [7.773, 0.113, 8.2], [3.426, 0.765, 9.786], [8.379, 9.39, 6.029], [7.404, 6.183, 12.227], [7.14, 9.61, 7.086], [4.124, 10.233, 6.836], [3.674, 7.267, 7.607], [2.934, 1.164, 12.652], [10.28, 2.947, 6.436], [0.4, 7.788, 11.205], [8.304, 8.923, 12.406], [2.114, 10.189, 12.333], [8.526, 3.08, 10.731], [8.069, 3.57, 16.201], [0.056, 8.493, 7.492], [9.87, 8.713, 6.039], [3.173, 8.829, 15.076], [0.637, 0.431, 12.789], [1.378, 8.679, 12.06], [3.659, 5.007, 10.218], [8.18, 8.236, 13.935], [9.202, 1.836, 14.249], [9.252, 5.818, 6.489], [8.962, 2.128, 6.974], [4.984, 6.816, 11.461], [7.665, 4.703, 12.766], [9.746, 4.379, 5.845], [3.961, 7.389, 9.202], [6.796, 8.162, 7.75], [7.65, 5.815, 6.894], [4.055, 0.388, 8.33], [0.745, 3.134, 7.751], [2.708, 10.147, 10.71], [5.214, 6.697, 23.124], [10.184, 2.045, 18.971], [1.793, 9.381, 18.026], [7.279, 5.634, 20.268], [5.213, 2.813, 24.597], [6.726, 8.826, 20.529], [3.464, 4.109, 24.227], [1.647, 5.682, 19.007], [1.714, 2.814, 24.6], [6.965, 9.36, 24.225], [10.464, 0.331, 22.839], [6.964, 2.86, 22.643], [6.983, 10.3, 15.032], [5.216, 8.066, 24.595], [5.214, 0.006, 24.649], [3.504, 2.643, 19.169], [3.462, 2.859, 22.642], [3.768, 3.832, 20.706], [3.464, 9.36, 24.225], [6.883, 0.209, 19.698], [6.962, 4.11, 24.227], [0.052, 3.126, 20.624], [5.478, 6.965, 21.013], [1.729, 4.242, 20.63], [3.464, 0.332, 22.835], [10.469, 9.725, 18.799], [8.712, 6.696, 23.125], [10.467, 8.11, 22.639], [2.047, 9.377, 16.08], [8.786, 1.533, 21.03], [10.464, 9.357, 24.226], [1.701, 1.593, 21.038], [3.465, 5.582, 22.838], [6.652, 6.412, 16.144], [5.812, 4.173, 20.506], [1.714, 6.696, 23.123], [2.547, 7.593, 18.533], [1.54, 6.899, 20.951], [7.225, 7.477, 19.088], [8.714, 8.065, 24.596], [8.714, 0.006, 24.654], [6.934, 2.399, 20.489], [5.433, 4.13, 17.584], [3.578, 5.653, 19.813], [10.465, 2.857, 22.645], [8.845, 0.453, 19.155], [10.447, 8.298, 20.467], [3.321, 0.565, 20.252], [7.682, 2.413, 18.642], [5.215, 1.446, 23.124], [3.465, 8.109, 22.64], [1.714, 5.255, 24.65], [5.214, 5.256, 24.652], [3.609, 3.312, 17.267], [1.714, 1.446, 23.127], [8.715, 2.815, 24.6], [8.489, 3.996, 20.629], [8.607, 0.716, 17.045], [8.71, 5.256, 24.653], [6.962, 5.582, 22.837], [2.009, 9.347, 20.391], [6.968, 8.11, 22.64], [1.714, 8.064, 24.594], [6.966, 0.334, 22.837], [1.715, 0.005, 24.652], [3.481, 7.706, 20.442], [10.463, 4.11, 24.229], [10.433, 3.086, 16.654], [3.107, 0.227, 18.365], [8.773, 6.765, 21.072], [8.716, 1.447, 23.128], [10.462, 5.582, 22.839], [9.196, 3.487, 17.972], [3.24, 1.921, 16.013], [4.685, 9.375, 20.382], [2.975, 5.468, 14.578], [9.546, 4.353, 10.471], [8.641, 6.883, 17.59], [3.117, 5.68, 12.753], [10.422, 4.549, 19.0], [6.905, 4.429, 14.117], [8.755, 9.36, 20.605], [2.334, 4.821, 17.341], [1.378, 4.646, 14.582], [6.32, 4.547, 16.008], [7.803, 1.408, 15.582], [10.221, 7.158, 18.689], [2.995, 7.208, 15.171], [6.759, 8.375, 15.209], [8.005, 8.447, 16.69], [6.103, 2.2, 15.822], [4.732, 9.233, 15.552], [9.94, 4.225, 15.057], [7.944, 5.182, 18.315], [5.007, 1.681, 21.04], [9.48, 5.953, 16.245], [9.374, 4.552, 13.023], [4.571, 0.895, 14.92]]}, "structure_after_r2SCAN": {"cell_angstrom": [10.5, 10.5, 30.0], "elements": "O O O O O O Si O O O O O Si Si O O Si O O Si O O Si Si O O O Si O Si Si O O O O O Si O O O Si O O Si Si Si O Si Si Si Si Si O O Si Si O O O O O Si O O Si O O O O O O O Hf O Hf Hf O Hf Hf Hf O Hf O O O O O O O Hf Hf O Hf Hf O O O O Hf O O O Hf O O O O Hf O O O O O Hf O O O Hf Hf Hf O Hf O O O Hf Hf O O O O O O O O O O Hf Hf O O O Hf O Ta O O Ta O Ta O O O O O O Ta Ta O O Ta O O O In O O O O In", "tags": "11011101000011110100001111110101011001101010001011111001111110011000000121112121222212212121211121221121211211122111211112222122112212222121112211111111111111111111111111", "positions_angstrom": [[7.618, 3.546, 11.772], [3.297, 9.469, 13.7], [5.738, 10.232, 6.458], [4.276, 3.365, 12.352], [1.699, 4.022, 11.829], [4.709, 1.472, 10.608], [6.43, 6.566, 7.687], [0.569, 6.302, 11.888], [1.25, 0.537, 7.572], [0.655, 1.933, 5.451], [3.642, 8.702, 6.897], [6.142, 5.999, 9.208], [4.492, 1.753, 12.205], [4.786, 6.314, 10.064], [10.075, 1.258, 9.218], [6.029, 7.452, 13.906], [0.728, 7.141, 8.088], [2.265, 1.9, 9.572], [9.621, 7.134, 5.541], [8.644, 1.46, 8.426], [10.139, 5.967, 7.845], [3.02, 0.403, 5.779], [3.275, 4.482, 11.817], [9.963, 1.022, 12.92], [7.129, 8.651, 11.815], [9.783, 2.092, 11.726], [9.688, 8.419, 11.437], [0.259, 4.764, 11.779], [0.461, 9.756, 5.346], [6.457, 7.286, 12.354], [0.999, 1.764, 8.608], [4.784, 4.479, 15.476], [2.16, 6.698, 7.435], [0.945, 7.483, 9.655], [5.678, 1.264, 13.169], [4.944, 6.432, 6.972], [1.363, 0.512, 5.955], [7.984, 2.481, 9.506], [8.721, 10.517, 12.711], [7.773, 0.113, 8.2], [3.477, 0.788, 9.799], [8.379, 9.39, 6.029], [7.602, 6.127, 12.21], [7.14, 9.61, 7.086], [4.124, 10.233, 6.836], [3.674, 7.267, 7.607], [3.088, 1.134, 12.678], [10.28, 2.947, 6.436], [0.664, 7.775, 11.224], [8.582, 8.954, 12.455], [2.354, 10.114, 12.393], [8.799, 3.0, 10.807], [8.524, 3.751, 16.38], [0.056, 8.493, 7.492], [9.87, 8.713, 6.039], [3.589, 8.901, 15.157], [0.848, 0.256, 12.887], [1.722, 8.557, 12.094], [3.793, 5.063, 10.393], [8.502, 8.245, 13.97], [9.591, 1.786, 14.369], [9.252, 5.818, 6.489], [8.962, 2.128, 6.974], [5.187, 6.97, 11.46], [7.952, 4.694, 12.833], [9.746, 4.379, 5.845], [3.961, 7.389, 9.202], [6.796, 8.162, 7.75], [7.65, 5.815, 6.894], [4.055, 0.388, 8.33], [0.745, 3.134, 7.751], [2.84, 10.14, 10.736], [5.866, 6.959, 23.369], [10.794, 2.329, 19.17], [2.435, 9.567, 18.223], [7.876, 5.897, 20.546], [5.865, 3.075, 24.842], [7.394, 9.097, 20.786], [4.115, 4.371, 24.472], [2.27, 5.906, 19.243], [2.366, 3.075, 24.845], [7.616, 9.622, 24.47], [11.116, 0.592, 23.084], [7.615, 3.121, 22.888], [7.504, 10.304, 15.259], [5.868, 8.327, 24.84], [5.865, 0.267, 24.894], [4.097, 2.801, 19.403], [4.113, 3.12, 22.888], [4.372, 4.022, 20.922], [4.115, 9.621, 24.47], [7.538, 0.475, 19.964], [7.613, 4.371, 24.472], [0.604, 3.4, 20.841], [6.144, 7.196, 21.252], [2.335, 4.456, 20.825], [4.115, 0.593, 23.081], [11.139, 10.004, 19.038], [9.363, 6.957, 23.37], [11.119, 8.371, 22.884], [2.591, 9.501, 16.269], [9.447, 1.81, 21.265], [11.116, 9.619, 24.471], [2.373, 1.815, 21.288], [4.116, 5.844, 23.083], [6.923, 6.458, 16.151], [6.424, 4.399, 20.717], [2.365, 6.957, 23.368], [3.216, 7.801, 18.764], [2.188, 7.132, 21.203], [7.899, 7.764, 19.33], [9.366, 8.326, 24.841], [9.365, 0.268, 24.899], [7.569, 2.646, 20.722], [5.934, 4.139, 17.723], [4.208, 5.866, 20.061], [11.116, 3.119, 22.89], [9.502, 0.706, 19.381], [11.122, 8.577, 20.716], [3.965, 0.775, 20.48], [8.332, 2.674, 18.865], [5.866, 1.708, 23.37], [4.116, 8.37, 22.886], [2.365, 5.517, 24.896], [5.865, 5.517, 24.897], [4.087, 3.386, 17.469], [2.365, 1.707, 23.372], [9.367, 3.076, 24.845], [9.096, 4.267, 20.898], [9.089, 0.765, 17.315], [9.362, 5.517, 24.898], [7.614, 5.843, 23.083], [2.647, 9.555, 20.619], [7.619, 8.372, 22.885], [2.365, 8.325, 24.839], [7.618, 0.595, 23.082], [2.366, 0.266, 24.898], [4.132, 7.913, 20.672], [11.114, 4.371, 24.474], [10.884, 3.207, 16.774], [3.777, 0.371, 18.586], [9.396, 7.024, 21.319], [9.367, 1.708, 23.373], [11.113, 5.843, 23.084], [9.781, 3.77, 18.136], [3.754, 1.961, 16.229], [5.338, 9.595, 20.634], [3.37, 5.528, 14.781], [9.825, 4.273, 10.544], [9.281, 7.094, 17.884], [3.486, 5.66, 12.946], [11.004, 4.813, 19.196], [7.244, 4.452, 14.214], [9.425, 9.626, 20.855], [2.888, 4.964, 17.599], [1.749, 4.76, 14.803], [6.738, 4.584, 16.107], [8.309, 1.39, 15.791], [10.911, 7.44, 18.915], [3.419, 7.286, 15.33], [7.122, 8.331, 15.282], [8.476, 8.354, 16.733], [6.626, 2.256, 15.876], [5.184, 9.295, 15.56], [10.296, 4.367, 15.184], [8.487, 5.45, 18.584], [5.645, 1.92, 21.282], [10.04, 5.987, 16.6], [9.662, 4.589, 13.121], [5.068, 0.998, 15.064]]}, "run_times": ["melt and quench of 2 cells with the learned potential PET-MAD, 64 runs (170 atoms): 2,376 to 5,275 s each on 4 vCPUs (AMD EPYC, Intel Xeon).", "r²SCAN relaxation, 128 runs (170 atoms): 103 to 959 s each on 16 vCPUs (AMD EPYC, Intel Xeon).", "HSE06 single point, 4 runs (170 atoms): 453 to 756 s each on 16 vCPUs (AMD EPYC, Intel Xeon)."]}